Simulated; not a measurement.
{"formula": "YNi4ZnGa2", "space_group": "R-3m", "property": "Bader charges", "method": {"name": "r²SCAN, with Bader's analysis of the density", "program": "our DFT code", "known_error": "In our tests on over 100 crystals, our DFT code's and VASP's mean charges of an element differed by 0.01 e in the median, and by about 0.3 e at most, in perchlorates, where our DFT code's match a calculation with all the electrons."}, "notes": ["Sites are numbered by element in the order of the structure's list, and are given only where an element's atoms differ by 0.05 e or more.", "A Bader charge is not an oxidation state: in a salt it's usually smaller, and in an alloy it also counts how the atoms share the space.", "Our own script averages the atoms' charges, and gives any maximum of the density on a bond between two like atoms of a non-metal or metalloid to those atoms.", "Electrons between the atoms, as in an electride, count as an atom's unless the density has a maximum there."], "structure": {"cell": {"a": 4.013, "c": 24.38}, "sites": [["Y", "3a", 0, 0, 0], ["Ni", "6c", 0, 0, 0.1317], ["Ni", "6c", 0, 0, 0.4053], ["Zn", "3b", 0, 0, 0.5], ["Ga", "6c", 0, 0, 0.2402]], "relaxed_in": "r²SCAN", "starting_structure": "a calculated one from the Alexandria database"}, "values": {"mean_charges_e": {"Y": 1.7, "Ni": -0.54, "Zn": 0.24, "Ga": 0.11}, "charges_of_unlike_sites_e": {"Ni1": -0.26, "Ni2": -0.81}, "mean_basin_volumes_Å3": {"Y": 15.5, "Ni": 14.6, "Zn": 10.9, "Ga": 14.3}}, "ground_state": {"method": "r²SCAN", "program": "our DFT code", "energy_above_hull_meV_per_atom": 92, "magnetic_order": "none"}, "run_times": {"this_property": ["Our DFT code, r²SCAN single point with Bader charges (8 atoms, 800 k-points): 34 s on 4 vCPUs (Intel Xeon)."]}}